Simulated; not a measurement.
{"material": "SrSi2", "space_group": "I4_1/amd (141)", "method": "Plane-wave PAW DFT in our DFT code, on a perfect, fully ordered crystal, which may really be disordered, or stable only at another pressure or temperature. The main method, r²SCAN, relaxed it at 0 K within its space group, and searched its primitive cell for a lower electronic or magnetic state. Its Fermi surface is in r²SCAN, PBEsol, LAK (the meta-GGA of Lebeda, Aschebrock and Kümmel), HSE06 and r²SCAN with spin–orbit coupling, all from that structure and any moments, with no further search. Spin–orbit coupling is left out unless it's named. The interpolated bands were cut into sheets at a row of energies, for a thermal mean at 295 K, and Chambers's formula was summed over the electrons' semiclassical orbits on them, without magnetic breakdown. Except in any section on phonons, the scattering isn't calculated. Every state is assumed to have either the same mean free path λ or the same relaxation time, whose size then cancels from the weak-field Hall coefficient. In r²SCAN with spin–orbit coupling the sheets are the program's coarser ones, since the run with the usual ones failed. The Hall tensors for assumed scattering in r²SCAN with spin–orbit coupling, at 295 K, and any bands' parts of them, come instead from further runs, in which our own code summed the weak-field limit of Chambers's formula over the sheets' triangles, with no orbits. Those sheets were cut at the usual accuracy, though in r²SCAN with spin–orbit coupling without the program's optional refinement.", "definitions": "The Hall tensor R is that of E = (R B) × J, and is negative for electrons. Its mean is a third of its trace. The Hall density is 1/|eR|, from that mean, and counts the carriers only for a single round pocket. ρλ is the resistivity times an equal path, and its mean is that of the mean conductivity. The Hall mobility is the size of the mean R over the mean resistivity, so in an anisotropic metal it mixes directions. It's left out where the anisotropy is extreme, or puts it above the mobility for every choice of axes. The ballistic conductance is per area of the named plane. x lies along a, y in the plane of a and b, and z at right angles to both.", "tests": "Our tests, as shares of a Hall tensor's largest component (or of 0.5e-10 m³/C, if that is more), for assumed scattering: in the main method, finer meshes and sheets moved about 4,000 metals' tensors at 0 K by a median 0.3%, about one in 100 by over 10%, and the worst by 56%. Our own sum over the triangles stands in for the orbits where the usual sheets failed, where ρλ differs over tenfold between directions, or where the tensors at 0 and 295 K lie very far apart. In PBEsol, VASP with BoltzTraP2 repeated 131 cells of up to 8 atoms within a median 2.5% for equal paths and 5% for equal times, though a tenth were over about 20% off, and the worst 73%. The finer settings moved the mean transverse magnetoresistance at 100 T nm by a median 0.3% of itself and up to 20%, where it's over 0.001%. HSE06's k-mesh is twice as coarse as the others', and neither it nor the phonons' meshes were tested.", "lab_check": "Our Hall coefficients missed their lab check, which was fixed beforehand for equal paths. In 15 nonmagnetic compounds at room temperature, two of them silicides and none an aluminide, the main method's differed from the measured ones by a median 59%, with one sign wrong, and 5 of 14 elements' signs were wrong too. For equal times the compounds' differed by 57%, with no sign wrong. With the phonons' own scattering they differed by 39%, with no sign wrong, in the 14 that gave a value. Most of the measurements are of films or were read off figures, and three doubtful ones were left out. Other studies of three of our worst misses, which we looked for only afterwards, differ from those used by up to tenfold and lie nearer to ours, so these figures may overstate our errors up to twofold.", "series": ["The Si–Sr system: Hall coefficients", "Crystals in I4_1/amd with 4 Si and 2 X in the primitive cell: Hall coefficients"], "doubts": ["Some of these results are doubtful; see the notes after them."], "with_the_phonons'_scattering": "Its phonons weren't calculated, so its stability is unchecked too.", "Hall_coefficient_at_295_K_for_assumed_scattering_1e-10_m3_C": {"r²SCAN": {"equal_mean_free_paths": {"field along a": 1.85, "field along c": -1.07, "mean": 0.877}, "equal_relaxation_times": {"field along a": 3.64, "field along c": 0.253, "mean": 2.51}}, "PBEsol": {"equal_mean_free_paths": {"field along a": 0.945, "field along c": -0.715, "mean": 0.391}, "equal_relaxation_times": {"field along a": 2.95, "field along c": 0.517, "mean": 2.14}}, "LAK": {"equal_mean_free_paths": {"field along a": 2.66, "field along c": -1.01, "mean": 1.44}, "equal_relaxation_times": {"field along a": 4.28, "field along c": 0.325, "mean": 2.96}}, "HSE06": {"equal_mean_free_paths": {"field along a": 1.97, "field along c": -0.702, "mean": 1.08}, "equal_relaxation_times": {"field along a": 3.8, "field along c": 0.502, "mean": 2.7}}, "r²SCAN with spin–orbit coupling": {"equal_mean_free_paths": {"field along a": 1.92, "field along c": -1.19, "mean": 0.882}, "equal_relaxation_times": {"field along a": 3.67, "field along c": 0.131, "mean": 2.49}}}, "its_mean_for_equal_paths": {"sign": "All 5 methods with a value have it positive, though they share that assumption.", "range_across_methods_1e-10_m3_C": 1.05, "as_percent_of_their_mean_size": 110.0}, "from_that_mean": {"r²SCAN": {"sign": "as of holes", "Hall_density_1e22_per_cm3": 7.12, "Hall_density_per_atom": 1.62, "Hall_mobility_for_each_nm_of_path_cm2_V_s": 0.358}, "PBEsol": {"sign": "as of holes", "Hall_density_1e22_per_cm3": 16.0, "Hall_density_per_atom": 3.63, "Hall_mobility_for_each_nm_of_path_cm2_V_s": 0.161}, "LAK": {"sign": "as of holes", "Hall_density_1e22_per_cm3": 4.35, "Hall_density_per_atom": 0.991, "Hall_mobility_for_each_nm_of_path_cm2_V_s": 0.578}, "HSE06": {"sign": "as of holes", "Hall_density_1e22_per_cm3": 5.8, "Hall_density_per_atom": 1.32, "Hall_mobility_for_each_nm_of_path_cm2_V_s": 0.438}, "r²SCAN with spin–orbit coupling": {"sign": "as of holes", "Hall_density_1e22_per_cm3": 7.08, "Hall_density_per_atom": 1.61, "Hall_mobility_for_each_nm_of_path_cm2_V_s": 0.36}}, "by_band_in_r²SCAN_for_equal_paths": {"about": "The bands near the Fermi level, upwards in energy, but for those with next to no part. Two that a screw axis sticks together on a face of the zone count as one.", "bands": [{"percent_of_the_conductivity": 0.8, "part_of_the_mean_Hall_coefficient_1e-10_m3_C": 0.934}, {"percent_of_the_conductivity": 51.1, "part_of_the_mean_Hall_coefficient_1e-10_m3_C": 5.64}, {"percent_of_the_conductivity": 48.1, "part_of_the_mean_Hall_coefficient_1e-10_m3_C": -5.7}]}, "magnetoresistance": {"about": "The rise of the resistivity in a field, in % and to no finer than 0.001, for equal paths. It depends only on the field times the path. A mean is over fields and currents along x, y and z. These values have no lab check.", "transverse_mean": {"r²SCAN": {"100 T nm": 2.4, "1000 T nm": 50.0}, "PBEsol": {"100 T nm": 2.5, "1000 T nm": 55.0}, "LAK": {"100 T nm": 2.2, "1000 T nm": 47.0}, "HSE06": {"100 T nm": 2.4, "1000 T nm": 50.0}, "r²SCAN with spin–orbit coupling": {"100 T nm": 2.3, "1000 T nm": 50.0}}, "longitudinal_mean": {"r²SCAN": {"100 T nm": 1.2, "1000 T nm": 21.0}, "PBEsol": {"100 T nm": 1.3, "1000 T nm": 21.0}, "LAK": {"100 T nm": 1.2, "1000 T nm": 20.0}, "HSE06": {"100 T nm": 1.3, "1000 T nm": 22.0}, "r²SCAN with spin–orbit coupling": {"100 T nm": 1.2, "1000 T nm": 21.0}}, "in_r²SCAN_at_100_T_nm": {"field along x": {"current along x": 1.2, "current along y": 2.1, "current along z": 1.8}, "field along y": {"current along x": 2.1, "current along y": 1.2, "current along z": 1.8}, "field along z": {"current along x": 3.2, "current along y": 3.2, "current along z": 1.3}}}, "Fermi_surface": {"r²SCAN": {"rho_lambda_1e-16_ohm_m2": {"along a": 21.1, "along c": 36.1, "mean": 24.5}, "mean_speed_1e5_m_s": 6.61, "ballistic_conductance_1e15_S_m2": {"(001)": 0.225, "(100)": 0.314, "(110)": 0.349, "(101)": 0.309, "(111)": 0.345}}, "PBEsol": {"rho_lambda_1e-16_ohm_m2": {"along a": 21.3, "along c": 33.5, "mean": 24.3}, "mean_speed_1e5_m_s": 6.26, "ballistic_conductance_1e15_S_m2": {"(001)": 0.236, "(100)": 0.315, "(110)": 0.345, "(101)": 0.31, "(111)": 0.343}}, "LAK": {"rho_lambda_1e-16_ohm_m2": {"along a": 21.0, "along c": 38.9, "mean": 24.8}, "mean_speed_1e5_m_s": 6.69, "ballistic_conductance_1e15_S_m2": {"(001)": 0.212, "(100)": 0.312, "(110)": 0.349, "(101)": 0.306, "(111)": 0.345}}, "HSE06": {"rho_lambda_1e-16_ohm_m2": {"along a": 20.8, "along c": 38.6, "mean": 24.6}, "mean_speed_1e5_m_s": 7.29, "ballistic_conductance_1e15_S_m2": {"(001)": 0.214, "(100)": 0.316, "(110)": 0.351, "(101)": 0.31, "(111)": 0.347}}, "r²SCAN with spin–orbit coupling": {"rho_lambda_1e-16_ohm_m2": {"along a": 21.1, "along c": 36.1, "mean": 24.5}, "mean_speed_1e5_m_s": 6.58, "ballistic_conductance_1e15_S_m2": {"(001)": 0.225, "(100)": 0.314, "(110)": 0.349, "(101)": 0.309, "(111)": 0.345}}}, "at_0_K": {"Hall_coefficient_1e-10_m3_C": {"r²SCAN": {"equal_mean_free_paths": {"field along a": 1.37, "field along c": -1.58, "mean": 0.384}, "equal_relaxation_times": {"field along a": 3.44, "field along c": -0.163, "mean": 2.24}}}, "largest_change_of_a_component_with_finer_meshes_and_sheets_in_r²SCAN": {"equal_mean_free_paths": {"1e-10_m3_C": 0.004, "percent_of_the_largest_component": 0.2}, "equal_relaxation_times": {"1e-10_m3_C": 0.011, "percent_of_the_largest_component": 0.3}}}, "copper_calculated_likewise": {"Hall_coefficient_at_295_K_1e-10_m3_C": {"with_the_phonons'_scattering": {"r²SCAN": -0.399, "PBEsol": -0.389, "RPBE": -0.477}, "equal_mean_free_paths": {"r²SCAN": -0.357, "PBEsol": -0.358, "LAK": -0.35, "HSE06": -0.375}, "equal_relaxation_times": {"r²SCAN": -0.452, "PBEsol": -0.453, "LAK": -0.444, "HSE06": -0.472}}, "transverse_magnetoresistance_at_100_T_nm_percent": {"r²SCAN": 0.027, "PBEsol": 0.027, "LAK": 0.027, "HSE06": 0.028}}, "structure_in_r²SCAN": {"conventional_cell": {"lengths_A": [4.4484, 4.4484, 13.8173], "angles_deg": [90.0, 90.0, 90.0]}, "primitive_vectors_A": [[-2.2242, 2.2242, 6.9086], [2.2242, -2.2242, 6.9086], [2.2242, 2.2242, -6.9086]], "fractional_sites": [["Sr", 0.75, 0.25, 0.5], ["Sr", 0.0, 0.0, 0.0], ["Si", 0.416, 0.416, 0.0], ["Si", 0.166, 0.666, 0.5], ["Si", 0.334, 0.834, 0.5], ["Si", 0.584, 0.584, 0.0]]}, "notes_on_the_results": {"doubts": ["For a field along at least one axis, the Hall coefficient's sign depends on the scattering.", "In r²SCAN its bands' parts of the mean Hall coefficient for equal paths nearly cancel, so unequal scattering could change even its sign."]}, "run_times": ["r²SCAN relaxation of the crystal, with a search for lower electronic states, in our DFT code (6 atoms): 177 s on 32 vCPUs (AMD EPYC).", "r²SCAN Fermi sheets at 295 K, with their orbits in a magnetic field, in our DFT code (6 atoms): 296 s on 16 vCPUs (Intel Xeon).", "r²SCAN Fermi sheets at 0 K, with their orbits in a magnetic field, in our DFT code, 2 runs (6 atoms): 44 to 67 s each on 16 vCPUs (AMD EPYC, Intel Xeon).", "PBEsol Fermi sheets at 295 K, with their orbits in a magnetic field, in our DFT code (6 atoms): 145 s on 16 vCPUs (Intel Xeon).", "LAK Fermi sheets at 295 K, with their orbits in a magnetic field, in our DFT code (6 atoms): 185 s on 16 vCPUs (Intel Xeon).", "HSE06 Fermi sheets at 295 K, with their orbits in a magnetic field, in our DFT code (6 atoms): 197 s on 16 vCPUs (Intel Xeon).", "r²SCAN with spin–orbit coupling Fermi sheets at 295 K, with their orbits in a magnetic field, in our DFT code, in which at least one calculation stopped for want of memory: 198 s on 16 vCPUs (Intel Xeon).", "r²SCAN with spin–orbit coupling Fermi sheets at 295 K, with their orbits in a magnetic field, in our DFT code (6 atoms): 65 s on 16 vCPUs (Intel Xeon).", "r²SCAN with spin–orbit coupling Fermi sheets at 295 K, for the sum over their triangles, in our DFT code (6 atoms): 146 s on 16 vCPUs (Intel Xeon)."]}